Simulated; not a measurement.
{"property": "hyperfine couplings of a paramagnetic defect, as ESR and ENDOR would see them", "host": "rutile SnO₂", "formula": "SnO2", "defect": "Cr on a site of Sn", "symbol": "Cr_Sn", "charge": 2, "spin_S": "1", "method": "Every coupling is calculated by DFT, and not measured, in the plane-wave PAW program VASP 6.6.1 (a patched build), with the tensors as in Szász, Hornos, Marsman and Gali (Phys. Rev. B 88, 075202). Each is under its method's name: the screened hybrid HSE06; DD-PBE0, an unscreened hybrid with a share of 1/ε∞ = 0.243 of exact exchange (with ε∞ from r²SCAN in our DFT code); the meta-GGA r²SCAN; or the GGA PBEsol. With less exact exchange a trapped carrier tends to spread further. The cell has 120 sites, on r²SCAN's lattice from our DFT code, with the Γ point alone, a cutoff of 400 eV and the PAW files Cr_pv, O and Sn_d_GW. The starting structure and the spin came from an earlier search over sites, shapes and spins, in r²SCAN and HSE06 in our DFT code. HSE06 relaxed it at that spin, aiming at forces under 0.05 eV/Å. Each method was then made self-consistent at that one structure and spin, from HSE06's orbitals. The contact term includes VASP's perturbative term for the core's polarisation at Cr and O, which VASP finds with a GGA's potential in every method. It leaves out the frozen core's polarisation at Sn. No zero-field splitting is given, since this method can't give one for spins on heavier atoms or on separate anions. The calculation is scalar-relativistic, with no spin–orbit coupling, and so has no g shift and no orbital term. It has no vibrations either. Nuclear spins, moments and abundances are from EasySpin's table, after Stone (IAEA INDC(NDS)-0658 and 0650).", "lab_check": "For transition-metal guests' own nuclei, the method missed its check against 28 measured couplings: HSE06's median error in a coupling's size was 39%, with 8 within 30%. DD-PBE0's was 39%, r²SCAN's 51% and PBEsol's 48%. Even the 16 d³ and d⁵ ions of V to Fe, which have little orbital moment, were all too small in size in HSE06, by 30 to 57%. The 5 d⁷ and d⁸ ions of Co, Ni and Cu, whose orbital term is left out, were all too large, by 15 to 216%. For nuclei other than transition-metal guests' own, the method passed its check against 73 measured couplings of 45 centres: HSE06's median error in a coupling's size was 7%, with 65 within 30%. DD-PBE0's was 7%, r²SCAN's 10% and PBEsol's 19%. HSE06's median error in 16 measured quadrupole couplings' sizes was 8%, and 58 of 71 centres had the point group of their source's model. Signs weren't checked, and many of the measured values were read from abstracts or from others' tables. Another 8 measured centres have no finished calculation.", "known_error": "In tests in HSE06 on a few centres, the largest coupling of the atom with the most spin changed by up to 7% in a cell twice as large (5 centres, in SiC, AlN, Si₃N₄ and HfO₂), by up to 3% with a higher cutoff and finer grids (9 centres), and by under 1% when relaxed further (10). In the first two of those tests, weaker couplings changed by up to 11% and 6%. All of those were at the Γ point. For five more centres in smaller cells of InGaZnO₄, In₂O₃ and ZnO, three of them at a mean-value point, the higher cutoff and finer grids changed none by over 4%. In narrower gaps the spin reaches further, and the errors are larger: for Se⁺ in Si, in PBEsol, 512 sites on a mesh changed the nearest Si's coupling by about 20%, and a weaker one by over a factor of two. Each PAW file was tested on a few small radicals or free ions, against all-electron X2C in PySCF in the same functional, with the coupling's operator by our own code. Each isotope below has VASP's error in a for the worst test with s-like spin, and for the worst with pure p or d spin, whose a comes from polarisation alone, where there was such a test. Those errors are percentages of the all-electron HSE06 value, and a positive one lies on the side away from zero. With p or d spin, much of r²SCAN's and PBEsol's difference from HSE06 in a is this error in the core's treatment, so b and the atoms' spins compare the functionals more fairly. The field gradients weren't tested in that way. Quadrupole couplings of B, Zn, Ga, Ge and In may be somewhat off. Searching 47 defects again, with three times the random moves, found a state that was over 0.1 eV lower at 5 of their 154 stable charges (3%), all in oxides.", "definitions": "Couplings are for H = S·A·I, with the state's whole spin S, and include the sign of the isotope's magnetic moment. The isotropic part a is the contact term. The axial part b is half of the dipolar principal value of largest size, so an axial tensor has a + 2b along its axis and a − b across it. At g = 2, 28.0 MHz splits a line by 1 mT. Vzz is the electric field gradient's principal value of largest size, and η is |Vxx − Vyy|/|Vzz|. In the methods other than HSE06, b and Vzz are from the principal values whose axes lie nearest to HSE06's. An atom's spin is the net spin, in electrons, of all the space that is nearer to it than to any other atom, so a vacancy's is shared among its neighbours. The parts by angular momentum are those within its PAW sphere, which misses much of a diffuse orbital and can take in some of a neighbour's. Places are in Å from the defect's middle. They and the axes are in the Cartesian frame of the primitive cell below. A small v is a vacancy.", "notes": ["For Cr in r²SCAN we replaced the core term by that atom's d spin times the ratio of the two in the other methods. ", "Spin lies in the d shell of Cr. Except in high-spin d⁵ and octahedral d³, the missing orbital term can change its couplings by up to a factor of three, or even their sign."], "structure_in_HSE06": {"in_words": "One Cr lies on a 6-fold site of Sn, with 6 O at 1.67 to 2.26 Å.", "atoms_as_element_x_y_z_spin": ["Cr 0.00 0.00 0.00 1.19", "O 1.18 1.18 0.00 -0.10", "O 0.67 -1.05 -1.40 -0.02", "O 0.67 -1.05 1.40 -0.02", "O -1.05 0.67 1.40 -0.02", "O -1.05 0.67 -1.40 -0.02", "O -1.60 -1.59 0.00 0.92"]}, "spin_on_all_atoms_by_element": {"HSE06": {"Cr": 1.19, "O": 0.79, "Sn": 0.02}, "DD-PBE0": {"Cr": 1.18, "O": 0.8, "Sn": 0.02}, "r²SCAN": {"Cr": 1.14, "O": 0.84, "Sn": 0.02}, "PBEsol": {"Cr": 1.01, "O": 0.96, "Sn": 0.02}}, "isotopes": {"⁵³Cr": {"I": "3/2", "γ/2π_MHz/T": -2.411, "Q_barn": -0.15, "natural_abundance_percent": 9.501, "tests_on_radicals": {"with pure d spin": {"all_electron_a_in_HSE06_MHz": 62.9, "VASP's_error_percent": {"HSE06": 1, "r²SCAN": 27, "PBEsol": 7}}}}, "¹¹⁹Sn": {"I": "1/2", "γ/2π_MHz/T": -15.966, "natural_abundance_percent": 8.59, "tests_on_radicals": {"with s-like spin": {"all_electron_a_in_HSE06_MHz": -4108, "VASP's_error_percent": {"HSE06": -2, "r²SCAN": -3, "PBEsol": 4}}, "with pure p spin": {"all_electron_a_in_HSE06_MHz": -1134, "VASP's_error_percent": {"HSE06": -9, "r²SCAN": -22, "PBEsol": 8}}, "VASP's_error_in_b_in_HSE06_percent": 0}}, "¹⁷O": {"I": "5/2", "γ/2π_MHz/T": -5.774, "Q_barn": -0.0256, "natural_abundance_percent": 0.038, "tests_on_radicals": {"with s-like spin": {"all_electron_a_in_HSE06_MHz": -275, "VASP's_error_percent": {"HSE06": 3, "r²SCAN": 15, "PBEsol": 6}}, "with pure p spin": {"all_electron_a_in_HSE06_MHz": -58.8, "VASP's_error_percent": {"HSE06": 5, "r²SCAN": 69, "PBEsol": 19}}, "VASP's_error_in_b_in_HSE06_percent": 2}}}, "about_the_shells": "No symmetry was imposed on the runs. The approximate point group has those of the crystal's operations that keep the nearby atoms within 0.07 Å (0.2 Å in a flexible network, if its bonds match), and the main spins and their couplings within 15%, in HSE06 or on a mesh if one was run. Spins and tensors are averaged over it, since the supercell and its k-point often have less symmetry than the defect. Where they split like nuclei by more than that, the group found is too low. A shell is the nuclei of one element that lie about as far from the defect's middle and whose principal values match within about 5% of the largest, by symmetry or by chance. Its values are their mean, and its place, neighbours and axis are those of one of them. Only the defect's own atoms, those with the most spin and the most strongly coupled are given, and none that lies nearly as close to the defect's image in the next cell. The values are for one frozen structure, whose spin can be gathered on fewer atoms than ESR finds. A real centre that hops or tunnels between like distortions shows their average, and one on another of the host's sites may differ.", "approximate_point_group": "C2v", "shells": [{"nucleus": "⁵³Cr", "count": 1, "role": "the defect's own and the one with the most spin in HSE06", "place_Å": "0.00 0.00 0.00", "neighbours": "6 O at 1.67 to 2.26 Å", "spin_on_each_atom": {"HSE06": 1.19, "DD-PBE0": 1.179, "r²SCAN": 1.14, "PBEsol": 1.015}, "spin_in_its_sphere_in_HSE06": {"s": 0.008, "p": 0.01, "d": 1.185}, "isotropic_a_MHz": {"HSE06": 13.9, "DD-PBE0": 13.9, "r²SCAN": 9.79, "PBEsol": 12.6}, "core's_part_of_a_in_HSE06_MHz": 34.3, "axial_b_MHz": {"HSE06": 13.5, "DD-PBE0": 13.5, "r²SCAN": 12.3, "PBEsol": 12.5}, "principal_values_in_HSE06_MHz": [40.9, 3.18, -2.48], "axis_of_b_in_HSE06": "0.71 0.71 0.00", "quadrupole_coupling_eQVzz/h_MHz": {"HSE06": -44.7, "DD-PBE0": -44.6, "r²SCAN": -39.0, "PBEsol": -31.5}, "η_in_HSE06": 0.09}, {"nucleus": "¹¹⁹Sn", "count": 2, "place_Å": "-0.21 -0.21 3.15", "from_the_nearest_atom_with_the_most_spin_Å": 3.16, "neighbours": "6 O at 2.05 to 2.13 Å", "spin_on_each_atom": {"HSE06": 0.01, "DD-PBE0": 0.01, "r²SCAN": 0.012, "PBEsol": 0.016}, "spin_in_its_sphere_in_HSE06": {"s": 0.009, "p": 0.006, "d": 0.001}, "isotropic_a_MHz": {"HSE06": -200, "DD-PBE0": -201, "r²SCAN": -291, "PBEsol": -390}, "axial_b_MHz": {"HSE06": -6.11, "DD-PBE0": -6.14, "r²SCAN": -6.29, "PBEsol": -7.24}, "principal_values_in_HSE06_MHz": [-212, -194, -193], "axis_of_b_in_HSE06": "0.01 0.01 1.00"}, {"nucleus": "¹⁷O", "count": 1, "place_Å": "-1.60 -1.59 0.00", "from_the_nearest_atom_with_the_most_spin_Å": 2.26, "neighbours": "2 Sn at 2.21 Å and 1 Cr at 2.26 Å", "spin_on_each_atom": {"HSE06": 0.923, "DD-PBE0": 0.921, "r²SCAN": 0.811, "PBEsol": 0.523}, "spin_in_its_sphere_in_HSE06": {"s": 0.014, "p": 0.731}, "isotropic_a_MHz": {"HSE06": -27.6, "DD-PBE0": -27.4, "r²SCAN": -49.6, "PBEsol": -9.96}, "core's_part_of_a_in_HSE06_MHz": 58.1, "axial_b_MHz": {"HSE06": -66.8, "DD-PBE0": -66.8, "r²SCAN": -59.8, "PBEsol": -37.3}, "principal_values_in_HSE06_MHz": [-161, 39.6, 38.9], "axis_of_b_in_HSE06": "0.71 -0.71 0.00", "quadrupole_coupling_eQVzz/h_MHz": {"HSE06": -13.4, "DD-PBE0": -13.4, "r²SCAN": -11.0, "PBEsol": -3.78}, "η_in_HSE06": 0.06}, {"nucleus": "¹¹⁹Sn", "count": 2, "place_Å": "-2.64 -2.64 -1.65", "from_the_nearest_atom_with_the_most_spin_Å": 4.08, "neighbours": "6 O at 2.02 to 2.21 Å", "spin_on_each_atom": {"HSE06": -0.006, "DD-PBE0": -0.006, "r²SCAN": -0.007, "PBEsol": -0.006}, "spin_in_its_sphere_in_HSE06": {"s": -0.003, "p": -0.006, "d": -0.003, "f": 0.001}, "isotropic_a_MHz": {"HSE06": 58.5, "DD-PBE0": 58.5, "r²SCAN": 62.4, "PBEsol": 75.9}, "axial_b_MHz": {"HSE06": 2.94, "DD-PBE0": 2.9, "r²SCAN": 2.95, "PBEsol": 2.09}, "principal_values_in_HSE06_MHz": [64.3, 56.9, 54.1], "axis_of_b_in_HSE06": "0.53 0.53 0.66"}, {"nucleus": "¹¹⁹Sn", "count": 2, "place_Å": "2.24 2.24 1.66", "from_the_nearest_atom_with_the_most_spin_Å": 3.58, "neighbours": "6 O at 2.02 to 2.24 Å", "spin_on_each_atom": {"HSE06": 0.001, "DD-PBE0": 0.001, "r²SCAN": 0.001, "PBEsol": 0.001}, "spin_in_its_sphere_in_HSE06": {"s": 0.001, "p": 0.001, "d": -0.001}, "isotropic_a_MHz": {"HSE06": -27.1, "DD-PBE0": -26.0, "r²SCAN": -27.5, "PBEsol": -13.1}, "axial_b_MHz": {"HSE06": -0.85, "DD-PBE0": -0.83, "r²SCAN": -0.88, "PBEsol": -0.58}, "principal_values_in_HSE06_MHz": [-28.8, -26.2, -26.2], "axis_of_b_in_HSE06": "0.61 0.61 0.49"}, {"nucleus": "¹¹⁹Sn", "count": 4, "place_Å": "2.19 -2.58 1.58", "from_the_nearest_atom_with_the_most_spin_Å": 3.73, "neighbours": "6 O at 2.05 to 2.16 Å", "spin_on_each_atom": {"HSE06": 0.002, "DD-PBE0": 0.002, "r²SCAN": 0.002, "PBEsol": 0.002}, "spin_in_its_sphere_in_HSE06": {"s": 0.001, "p": 0.001}, "isotropic_a_MHz": {"HSE06": -23.0, "DD-PBE0": -22.7, "r²SCAN": -28.9, "PBEsol": -27.1}, "axial_b_MHz": {"HSE06": -1.37, "DD-PBE0": -1.38, "r²SCAN": -1.48, "PBEsol": -1.61}, "principal_values_in_HSE06_MHz": [-25.8, -21.8, -21.6], "axis_of_b_in_HSE06": "0.70 -0.66 0.26"}, {"nucleus": "¹⁷O", "count": 1, "place_Å": "1.18 1.18 0.00", "from_the_nearest_atom_with_the_most_spin_Å": 1.67, "neighbours": "1 Cr at 1.67 Å and 2 Sn at 2.24 Å", "spin_on_each_atom": {"HSE06": -0.101, "DD-PBE0": -0.098, "r²SCAN": -0.08, "PBEsol": -0.042}, "spin_in_its_sphere_in_HSE06": {"s": -0.002, "p": -0.095}, "isotropic_a_MHz": {"HSE06": 5.84, "DD-PBE0": 5.6, "r²SCAN": 5.72, "PBEsol": 2.26}, "core's_part_of_a_in_HSE06_MHz": -7.85, "axial_b_MHz": {"HSE06": 2.55, "DD-PBE0": 2.47, "r²SCAN": 1.2, "PBEsol": 0.59}, "principal_values_in_HSE06_MHz": [10.9, 3.76, 2.82], "axis_of_b_in_HSE06": "0.71 -0.71 0.00", "quadrupole_coupling_eQVzz/h_MHz": {"HSE06": -2.57, "DD-PBE0": -2.55, "r²SCAN": -2.21, "PBEsol": -1.7}, "η_in_HSE06": 0.86}, {"nucleus": "¹⁷O", "count": 4, "place_Å": "0.67 -1.05 1.40", "from_the_nearest_atom_with_the_most_spin_Å": 1.88, "neighbours": "1 Cr at 1.88 Å and 2 Sn at 2.13 to 2.16 Å", "spin_on_each_atom": {"HSE06": -0.019, "DD-PBE0": -0.017, "r²SCAN": -0.004, "PBEsol": 0.013}, "spin_in_its_sphere_in_HSE06": {"s": -0.001, "p": -0.025}, "isotropic_a_MHz": {"HSE06": 1.83, "DD-PBE0": 1.67, "r²SCAN": 0.15, "PBEsol": 0.23}, "core's_part_of_a_in_HSE06_MHz": -2.01, "axial_b_MHz": {"HSE06": -2.24, "DD-PBE0": -2.18, "r²SCAN": -1.62, "PBEsol": -1.16}, "principal_values_in_HSE06_MHz": [5.64, -2.65, 2.5], "axis_of_b_in_HSE06": "-0.53 0.68 0.51", "quadrupole_coupling_eQVzz/h_MHz": {"HSE06": 4.14, "DD-PBE0": 4.12, "r²SCAN": 3.68, "PBEsol": 3.71}, "η_in_HSE06": 0.9}], "agreement_between_methods": {"about": "Each is against HSE06. The overlap is 1 − Σ|s − s′|/Σ(|s| + |s′|) over all atoms, and is 1 where their spins are the same. The counts and the mean are over the shells above that have a principal value of 5 MHz or more in HSE06, and the mean is of the changes' sizes, in the principal value whose axis lies nearest to that of HSE06's largest. DD-PBE0 has nearly HSE06's share of exact exchange in this host, so their agreement is little test.", "DD-PBE0": {"overlap_of_the_atoms'_spins": 0.99, "shells_with_the_same_sign_of_a": "8 of 8", "same_strongest_shell": true, "mean_change_in_the_largest_principal_value_percent": 2}, "r²SCAN": {"overlap_of_the_atoms'_spins": 0.93, "shells_with_the_same_sign_of_a": "8 of 8", "same_strongest_shell": true, "mean_change_in_the_largest_principal_value_percent": 21}, "PBEsol": {"overlap_of_the_atoms'_spins": 0.74, "shells_with_the_same_sign_of_a": "8 of 8", "same_strongest_shell": true, "mean_change_in_the_largest_principal_value_percent": 45}}, "host_crystal": {"space_group": "P4_2/mnm", "primitive_cell_Å": ["0.0000 0.0000 3.2007", "4.7596 0.0000 0.0000", "0.0000 4.7596 0.0000"], "supercell_matrix": [[-2, 2, -1], [2, -1, -2], [-2, -2, 1]], "nearest_image_Å": 12.4}, "run_times": ["a rough start in PBEsol or PBEsol+U, an HSE06 relaxation, and the couplings in HSE06 and then in the three other methods, in VASP (120 atoms): 10,701 s on 16 vCPUs (AMD EPYC)."]}